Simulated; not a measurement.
{"material": "amorphous Al₅₁Si₄₉ oxynitride with 22% N", "nominal_atomic_percent": {"Al": 19.83, "N": 13.45, "O": 47.67, "Si": 19.05}, "how_its_cells_were_made": "The learned potential PET-MAD-S 1.6 cooled 6 melts of about 100 atoms (starting temperature 3700 to 4400 K) at 81 to 98 K/ps, with its pressure corrected to DFT's, to 45% of their starting temperature, and then to 300 K in a few ps. VASP, in r²SCAN+rVV10 without spin, then relaxed each glass's atoms and volume at 0 K. Springs kept the hot anions from pairing. So fast a quench leaves more disorder than a real glass has, and the composition may really crystallise or unmix.", "cells": 6, "density": {"method": "The volume that VASP's r²SCAN+rVV10 gave after the learned potential's quench.", "known_error": "It was 4% from the measured density (root mean square) in 45 oxide glasses and dense films.", "g_per_cm3": 2.88}, "thermal_conductivity": {"method": "Calculated by the harmonic theory of Allen and Feldman, in r²SCAN+rVV10 without spin, by our plane-wave PAW DFT code. That relaxed each cell's atoms again at its volume, to 0.003 eV/Å, and found its force constants by perturbation theory, at 500 eV and Γ. They were interpolated to 4×4×4 wavevectors, with the long-ranged forces of the Born charges. A mode's diffusivity sums its couplings to the others by the heat flux, and we gave that sum's delta function a Gaussian's standard deviation of 1.5 to 1.6 meV, which is four spacings of the lower half of the modes. The modes have Bose–Einstein statistics, and the structure is frozen at every temperature. Anharmonicity, the long free paths of sound waves, any electrons' heat and a film's interfaces are left out.", "known_error": "It usually reads low, and it failed its check on films. For about 55 bulk oxide glasses at room temperature, it gave a median 0.8 of the measured value, and 0.65 to 1.1 for eight in ten. About a quarter of those were measured as diffusivities, which we multiplied by our own heat capacities. For 19 oxide and nitride films the median was 0.8 too, but that range was 0.5 to 1.6, and it predicted the changes between one laboratory's films no better than assuming none. In–Zn and In–Ga–Zn oxides read 0.45 to 0.75, and no oxide of Hf or Zr could be checked. Other temperatures are nearly unchecked, and the cold values can be much lower still, as Si₃N₄'s was at 100 K.", "numerical_tests": "In tests on three to fourteen oxide cells each, other k-points, a higher cutoff or HSE06 moved the value at 300 K by under 2%. Twice the atoms moved Al₂O₃'s by 2%, and SiO₂'s by −1 ± 8%. VASP's force constants, with our own sum, agreed within 3% in two cells.", "cautions": ["Some of these results are doubtful; see the notes after them."], "at_300_k_w_per_m_k": 1.19, "its_standard_error_over_the_cells": 0.01, "by_cell_at_300_k_w_per_m_k": {"1": 1.19, "2": 1.19, "3": 1.16, "4": 1.26, "5": 1.19, "6": 1.16}, "thermal_diffusivity_at_300_k_mm2_per_s": 0.551, "by_temperature_w_per_m_k": {"100 K": 0.489, "150 K": 0.749, "200 K": 0.943, "250 K": 1.08, "300 K": 1.19, "400 K": 1.33, "500 K": 1.41, "600 K": 1.47}, "notes_on_the_results": {"cautions": ["In cell 4, halving or doubling the Gaussian changes the value at 100 K by 11%."]}}, "minimum_thermal_conductivity": {"method": "Cahill and Pohl's formula, for comparison, with the speeds of sound from Voigt's averages of VASP's r²SCAN+rVV10 elastic constants. For those a learned potential proposed how the ions follow a strain.", "known_error": "For about 75 oxides and nitrides, the value at 300 K was a median 1.0 times the measured one, and 0.7 to 1.6 for eight in ten. Such cells' Young's moduli average about a fifth under the measured ones, so the speeds are probably a tenth low.", "longitudinal_and_transverse_speeds_km_per_s": [7.59, 4.34], "at_300_k_w_per_m_k": 1.4, "at_high_temperature_w_per_m_k": 1.8}, "thermodynamics": {"method": "Our harmonic sums over the same r²SCAN+rVV10 modes of our DFT code, at constant volume.", "known_error": "They weren't checked against measurements. They leave out anharmonicity, expansion, the glass transition and the configurational entropy.", "heat_capacity_j_per_g_k": {"100 K": 0.226, "150 K": 0.389, "200 K": 0.531, "250 K": 0.652, "300 K": 0.75, "400 K": 0.895, "500 K": 0.989, "600 K": 1.05}, "vibrational_entropy_at_300_k_j_per_k_and_mole_of_atoms": 12.8, "zero_point_energy_mev_per_atom": 99.5}, "vibrations": {"method": "Our sums over the same harmonic r²SCAN+rVV10 modes and Allen–Feldman diffusivities of our DFT code, with the cells pooled. A participation ratio is 1 where all atoms share a mode's energy equally.", "known_error": "They weren't checked against measurements. In four cells of various glasses, VASP's wavenumbers agreed within about 5 cm⁻¹ (root mean square). So small a cell describes the lowest band poorly, and overstates a localised mode's participation ratio.", "columns": ["per cent of the modes", "their mean diffusivity in mm²/s", "per cent of the conductivity at 300 K", "their mean participation ratio at Γ", "per cent of the infrared intensity at Γ, by the Born charges of every cell"], "by_wavenumber_per_cm": {"0 to 100": [2.7, 1.203, 9.7, 0.34, 0.3], "100 to 200": [10.7, 0.768, 23.5, 0.48, 1.1], "200 to 300": [13.6, 0.651, 23.5, 0.47, 2.8], "300 to 400": [13.8, 0.55, 18.0, 0.48, 6.3], "400 to 500": [11.4, 0.44, 10.4, 0.47, 9.2], "500 to 600": [9.0, 0.382, 5.9, 0.39, 8.2], "600 to 700": [8.9, 0.317, 4.0, 0.34, 10.5], "700 to 800": [8.1, 0.254, 2.3, 0.28, 13.1], "800 to 900": [6.3, 0.207, 1.1, 0.18, 15.3], "900 to 1000": [5.3, 0.16, 0.6, 0.12, 11.3], "1000 to 1100": [6.0, 0.198, 0.6, 0.13, 13.2], "1100 to 1200": [3.5, 0.22, 0.3, 0.09, 7.2], "1200 to 1300": [0.7, 0.133, 0.0, 0.04, 1.4]}}, "dielectric_response": {"method": "Perturbation theory in r²SCAN+rVV10 by our DFT code, on a shifted 2×2×2 mesh, with the ions' part from the harmonic modes at Γ. One soft mode can dominate that part in a cell, so these are medians over every cell.", "known_error": "These weren't themselves checked against measurements. In 356 oxide cells both constants were a median 2% above those of a method in VASP, whose static constant erred by about 25% against measured oxides. That one was 1.6 to 1.8 times too high for five of nine films with much La or Zr, and only 0.4 to 0.6 of the four highest measured constants, those of Nb₂O₅, SrTa₂O₆, LaLuO₃ and a bismuth borate.", "electronic_dielectric_constant": 2.89, "static_dielectric_constant": 7.32, "mean_born_charges_e": {"Al": 2.78, "N": -2.11, "O": -1.82, "Si": 3.15}}, "run_times": ["r²SCAN+rVV10 relaxation, perturbation theory with a field and Allen–Feldman sums in our DFT code, 6 runs (98 to 103 atoms): 332 to 405 s each on 16 vCPUs (AMD EPYC)."]}